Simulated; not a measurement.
{"formula": "CsNaMnSe3", "space_group": "P2_1/m", "property": "band gap", "method": {"name": "HSE06, without phonons or spin–orbit coupling", "program": "dft", "known_error": "In our tests HSE06 and r²SCAN disagreed on which magnets are half-metals, as on Co₂MnSi and Co₂FeSi, and we have no test of one spin's gap against measurement."}, "notes": ["HSE06 exaggerates a metal's splitting of the spins, and can make a half-metal of one that really has no such gap, or no moments.", "The calculation keeps the crystal's symmetry, so it could miss a gap that needs orbitals or charges to order, or atoms to pair.", "The remaining notes are on the crystal's structure and ground state.", "Without a U, r²SCAN+rVV10 can turn an insulating sulfide or selenide with moments into a metal, as r²SCAN did GaV₄S₈ in our tests, though most such metals had no gap in HSE06 either.", "r²SCAN+rVV10 can give a metal moments that are too large, or that the real one lacks, and can choose the wrong order."], "structure": {"cell": {"a": 7.271, "b": 6.9, "c": 7.486, "beta": 114.04}, "sites": [["Cs", "2e", 0.1891, 0.25, 0.4907], ["Na", "2e", 0.5387, 0.25, 0.1697], ["Mn", "2e", 0.942, 0.25, 0.9115], ["Se", "2e", 0.7182, 0.25, 0.5826], ["Se", "4f", 0.1954, 0.0012, 0.9448]], "relaxed_in": "r²SCAN+rVV10", "starting_structure": "a calculated one from the Alexandria database"}, "values": {"band_gap_eV": 0.0, "gap_of_one_spin_eV": 2.78}, "ground_state": {"method": "r²SCAN+rVV10", "program": "dft", "energy_above_hull_meV_per_atom": 94, "band_gap_eV": 0.0, "magnetic_order": "ferromagnetic"}, "notes_on_the_results": {"notes": ["The bands touch, cross or nearly do, so any gap is under 0.05 eV.", "The band edges aren't followed once the gap has closed, so how far the bands overlap or have crossed is unknown.", "It is a half-metal in HSE06: the minority spin has a gap of 2.78 eV, with the Fermi level about 0.5 eV above the gap's lower edge.", "In r²SCAN+rVV10 it is a half-metal too.", "The remaining notes are on the crystal's structure and ground state.", "The crystal's relaxation began in space group Cmcm with 12 atoms in the primitive cell, and didn't keep that symmetry."]}, "run_times": {"this_property": ["HSE06 single point with band energies (12 atoms, 48 k-points, bands at 12 k-points, spin-polarised): 70 s on 16 vCPUs (AMD EPYC).", "HSE06 single point with band energies (12 atoms, 48 k-points, bands at 12 k-points, spin-polarised): 54 s on 32 vCPUs (AMD EPYC).", "PBEsol+U single point, 2 runs (12 atoms, 8 k-points, spin-polarised): 6 to 7 s each on 4 vCPUs (AMD EPYC).", "PBEsol+U search for the lowest filling of the orbitals (12 atoms, 8 k-points, spin-polarised, light settings): 7 s on 4 vCPUs (AMD EPYC).", "Together these used 49 vCPU-minutes."]}}